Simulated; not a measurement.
{"material": "amorphous Sn₂₉In₂₈Ga₂₆Si₁₇ oxide", "nominal_atomic_percent": {"Ga": 9.52, "In": 10.26, "O": 63.37, "Si": 6.23, "Sn": 10.62}, "how_its_cells_were_made": "The learned potential PET-MAD-S 1.6 cooled 6 melts of about 101 atoms (starting temperature 3600 to 3900 K) at 79 to 87 K/ps, with its pressure corrected to DFT's, to 45% of their starting temperature, and then to 300 K in a few ps. VASP, in r²SCAN+rVV10 without spin, then relaxed each glass's atoms and volume at 0 K. Springs kept the hot anions from pairing. So fast a quench leaves more disorder than a real glass has, and the composition may really crystallise or unmix.", "cells": 6, "density": {"method": "The volume that VASP's r²SCAN+rVV10 gave after the learned potential's quench.", "known_error": "It was 4% from the measured density (root mean square) in 45 oxide glasses and dense films.", "g_per_cm3": 5.5}, "thermal_conductivity": {"method": "Calculated by the harmonic theory of Allen and Feldman, in r²SCAN+rVV10 without spin, by our plane-wave PAW DFT code. That relaxed each cell's atoms again at its volume, to 0.003 eV/Å, and found its force constants by perturbation theory, at 500 eV and Γ. They were interpolated to 4×4×4 wavevectors, with the long-ranged forces of the Born charges. A mode's diffusivity sums its couplings to the others by the heat flux, and we gave that sum's delta function a Gaussian's standard deviation of 1.1 meV, which is four spacings of the lower half of the modes. The modes have Bose–Einstein statistics, and the structure is frozen at every temperature. Anharmonicity, the long free paths of sound waves, any electrons' heat and a film's interfaces are left out.", "known_error": "It usually reads low, and it failed its check on films. For about 55 bulk oxide glasses at room temperature, it gave a median 0.8 of the measured value, and 0.65 to 1.1 for eight in ten. About a quarter of those were measured as diffusivities, which we multiplied by our own heat capacities. For 19 oxide and nitride films the median was 0.8 too, but that range was 0.5 to 1.6, and it predicted the changes between one laboratory's films no better than assuming none. In–Zn and In–Ga–Zn oxides read 0.45 to 0.75, and no oxide of Hf or Zr could be checked. Other temperatures are nearly unchecked, and the cold values can be much lower still, as Si₃N₄'s was at 100 K.", "numerical_tests": "In tests on three to fourteen oxide cells each, other k-points, a higher cutoff or HSE06 moved the value at 300 K by under 2%. Twice the atoms moved Al₂O₃'s by 2%, and SiO₂'s by −1 ± 8%. VASP's force constants, with our own sum, agreed within 3% in two cells.", "at_300_k_w_per_m_k": 0.676, "its_standard_error_over_the_cells": 0.007, "by_cell_at_300_k_w_per_m_k": {"1": 0.659, "2": 0.651, "3": 0.676, "4": 0.686, "5": 0.685, "6": 0.697}, "thermal_diffusivity_at_300_k_mm2_per_s": 0.29, "by_temperature_w_per_m_k": {"100 K": 0.391, "150 K": 0.508, "200 K": 0.585, "250 K": 0.638, "300 K": 0.676, "400 K": 0.722, "500 K": 0.748, "600 K": 0.764}}, "minimum_thermal_conductivity": {"method": "Cahill and Pohl's formula, for comparison, with the speeds of sound from Voigt's averages of VASP's r²SCAN+rVV10 elastic constants. For those a learned potential proposed how the ions follow a strain.", "known_error": "For about 75 oxides and nitrides, the value at 300 K was a median 1.0 times the measured one, and 0.7 to 1.6 for eight in ten. Such cells' Young's moduli average about a fifth under the measured ones, so the speeds are probably a tenth low.", "longitudinal_and_transverse_speeds_km_per_s": [4.95, 2.58], "at_300_k_w_per_m_k": 0.92, "at_high_temperature_w_per_m_k": 1.0}, "thermodynamics": {"method": "Our harmonic sums over the same r²SCAN+rVV10 modes of our DFT code, at constant volume.", "known_error": "They weren't checked against measurements. They leave out anharmonicity, expansion, the glass transition and the configurational entropy.", "heat_capacity_j_per_g_k": {"100 K": 0.18, "150 K": 0.265, "200 K": 0.333, "250 K": 0.385, "300 K": 0.424, "400 K": 0.477, "500 K": 0.508, "600 K": 0.528}, "vibrational_entropy_at_300_k_j_per_k_and_mole_of_atoms": 19.4, "zero_point_energy_mev_per_atom": 73.7}, "vibrations": {"method": "Our sums over the same harmonic r²SCAN+rVV10 modes and Allen–Feldman diffusivities of our DFT code, with the cells pooled. A participation ratio is 1 where all atoms share a mode's energy equally.", "known_error": "They weren't checked against measurements. In four cells of various glasses, VASP's wavenumbers agreed within about 5 cm⁻¹ (root mean square). So small a cell describes the lowest band poorly, and overstates a localised mode's participation ratio.", "columns": ["per cent of the modes", "their mean diffusivity in mm²/s", "per cent of the conductivity at 300 K", "their mean participation ratio at Γ", "per cent of the infrared intensity at Γ, by the Born charges of every cell"], "by_wavenumber_per_cm": {"0 to 100": [9.1, 0.563, 24.1, 0.24, 1.0], "100 to 200": [19.0, 0.389, 33.5, 0.35, 5.0], "200 to 300": [16.4, 0.269, 18.6, 0.38, 10.3], "300 to 400": [11.7, 0.179, 8.0, 0.29, 11.4], "400 to 500": [10.9, 0.168, 5.9, 0.23, 16.8], "500 to 600": [11.1, 0.185, 5.6, 0.22, 15.8], "600 to 700": [8.2, 0.153, 2.9, 0.15, 11.5], "700 to 800": [5.3, 0.082, 0.8, 0.08, 6.6], "800 to 900": [3.1, 0.061, 0.3, 0.05, 6.7], "900 to 1000": [2.9, 0.065, 0.2, 0.05, 7.7], "1000 to 1100": [1.9, 0.072, 0.1, 0.04, 6.2], "1100 to 1200": [0.3, 0.037, 0.0, 0.03, 1.1]}}, "dielectric_response": {"method": "Perturbation theory in r²SCAN+rVV10 by our DFT code, on a shifted 2×2×2 mesh, with the ions' part from the harmonic modes at Γ. One soft mode can dominate that part in a cell, so these are medians over every cell.", "known_error": "These weren't themselves checked against measurements. In 356 oxide cells both constants were a median 2% above those of a method in VASP, whose static constant erred by about 25% against measured oxides. That one was 1.6 to 1.8 times too high for five of nine films with much La or Zr, and only 0.4 to 0.6 of the four highest measured constants, those of Nb₂O₅, SrTa₂O₆, LaLuO₃ and a bismuth borate.", "electronic_dielectric_constant": 3.66, "static_dielectric_constant": 11.8, "mean_born_charges_e": {"Ga": 2.98, "In": 3.28, "O": -1.96, "Si": 3.34, "Sn": 3.94}}, "run_times": ["r²SCAN+rVV10 relaxation, perturbation theory with a field and Allen–Feldman sums in our DFT code, 6 runs (101 atoms): 547 to 855 s each on 16 vCPUs (AMD EPYC)."]}